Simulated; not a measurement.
{"formula": "VW2Se2S4", "space_group": "P3m1", "property": "dielectric response", "method": {"name": "r²SCAN+U+rVV10 (U = 1 eV on V and 3 eV on W) finite displacements for the vibrations and the Born charges, by forces and Berry phases, and HSE06 perturbation theory for the electronic permittivity, at 0 K, in its magnetic order", "program": "dft", "known_error": "In our tests of this method on magnetic insulators in which HSE06 gave a value, most of them with a U, the electronic permittivity was typically 5% from the measured one (12 crystals, whose mean errors reached 10%), and the static one typically 7% (15, many measured at room temperature, whose mean errors reached 21%), but no tested crystal was made of layers or chains."}, "notes": ["Perturbation theory here doesn't take r²SCAN with spin, so the electronic permittivity is HSE06's, on the same structure.", "The indices and the reflectance, at normal incidence, hold well below the gap and above the vibrations, and the polarisability is by Clausius and Mossotti's relation. A single permittivity is a mean over directions, and the single index and the reflectance follow from the mean electronic permittivity. The principal indices are listed lowest first, and the birefringence is their spread.", "Tensors have x along a and y in the plane of a and b, and a Born tensor is that of the atom at its site's listed position, with a row for each direction of the field. An element's sites are numbered in the structure's order.", "The listed frequencies are harmonic, at Γ and transverse, with each degenerate set given once. Stability away from Γ wasn't calculated.", "The values leave out spin–orbit coupling.", "The remaining notes are on the crystal's structure and ground state.", "r²SCAN+rVV10 can choose the wrong magnetic order, or give one to a crystal that really has none."], "caution": "Some of these results are doubtful; see the notes after them.", "values": {"static_permittivity": 11.7, "electronic_permittivity": 11.7, "ionic_permittivity": 0.03, "refractive_index": 3.42, "principal_refractive_indices": [2.233, 3.881, 3.881], "birefringence": 1.648, "reflectance_below_the_gap": 0.3, "electronic_polarisability_Å3_per_formula_unit": 32.6, "static_permittivity_tensor": [[15.1, 0, 0], [0, 15.1, 0], [0, 0, 4.99]], "electronic_permittivity_tensor": [[15.1, 0, 0], [0, 15.1, 0], [0, 0, 4.99]], "born_charges_e": [{"site": "V", "mean": 0.36, "tensor": [[0.45, 0, 0], [0, 0.45, 0], [0, 0, 0.19]]}, {"site": "W1", "mean": -0.38, "tensor": [[-0.45, 0, 0], [0, -0.45, 0], [0, 0, -0.23]]}, {"site": "W2", "mean": -0.41, "tensor": [[-0.47, 0, 0], [0, -0.47, 0], [0, 0, -0.3]]}, {"site": "Se1", "mean": -0.18, "tensor": [[-0.23, 0, 0], [0, -0.23, 0], [0, 0, -0.08]]}, {"site": "Se2", "mean": -0.17, "tensor": [[-0.22, 0, 0], [0, -0.22, 0], [0, 0, -0.09]]}, {"site": "S1", "mean": 0.2, "tensor": [[0.23, 0, 0], [0, 0.23, 0], [0, 0, 0.13]]}, {"site": "S2", "mean": 0.21, "tensor": [[0.23, 0, 0], [0, 0.23, 0], [0, 0, 0.16]]}, {"site": "S3", "mean": 0.18, "tensor": [[0.23, 0, 0], [0, 0.23, 0], [0, 0, 0.1]]}, {"site": "S4", "mean": 0.19, "tensor": [[0.23, 0, 0], [0, 0.23, 0], [0, 0, 0.12]]}], "infrared_active_frequencies_cm-1": [3, 21, 35, 38, 134, 229, 279, 287, 289, 343, 343, 381, 419, 422, 432, 434], "permittivity_that_each_adds": [0.0, 0.0, 0.0, 0.0, 0.0, 0.0, 0.01, 0.0, 0.0, 0.01, 0.0, 0.0, 0.0, 0.0, 0.0, 0.0], "other_optical_frequencies_cm-1": [], "highest_polar_longitudinal_frequency_cm-1": 434}, "structure": {"cell": {"a": 3.212, "c": 19.498}, "sites": [["V", "1a", 0, 0, 0], ["W", "1a", 0, 0, 0.3546], ["W", "1b", "1/3", "2/3", 0.6732], ["Se", "1b", "1/3", "2/3", 0.0828], ["Se", "1b", "1/3", "2/3", 0.9172], ["S", "1a", 0, 0, 0.5938], ["S", "1a", 0, 0, 0.7527], ["S", "1b", "1/3", "2/3", 0.2752], ["S", "1b", "1/3", "2/3", 0.434]], "relaxed_in": "r²SCAN+rVV10", "starting_structure": "a calculated one from the Alexandria database"}, "ground_state": {"method": "r²SCAN+rVV10", "program": "dft", "energy_above_hull_meV_per_atom": 25, "magnetic_order": "ferromagnetic", "kind_of_order_is_decided_in_this_method": false}, "notes_on_the_results": {"notes": ["In r²SCAN+rVV10 the gap is under 0.3 eV, so the crystal was relaxed again in r²SCAN+U+rVV10, with a U of 1 eV on V and 3 eV on W. These results are for that crystal, and the structure that is given is the one from which it began. The new cell is 0.4% larger, and its gap on the k-mesh is 0.51 eV.", "The lowest optical vibration's kinetic energy is 41% Se, 34% W, 13% V and 12% S, and the highest one's 75% S and 25% W.", "The lowest frequency is too near zero to tell whether the crystal would distort, since for such a vibration a real one under 20 cm⁻¹ can't be told from an imaginary one.", "In this method a strain lowers the structure's energy, so it is mechanically unstable, and these values are for it undistorted.", "Where the gap without exact exchange is narrow or closed, as it is here, HSE06's electronic permittivity can be far off.", "For comparison, the crystal was relaxed again and calculated wholly in PBEsol, with a U of 2.4 eV on V and 6.2 eV on W, without dispersion forces. Against the new cell's, its volume there is 1.1% larger. Its gap on the k-mesh is then 0.57 eV. That gives a mean electronic permittivity of 15.52 and a static one of 15.6, with the lowest vibration at 9 cm⁻¹. That relaxation, and any run in PBEsol with phonons or Berry phases, count in this record's times, but not in its values.", "The remaining notes are on the crystal's structure and ground state.", "The magnetic order is undecided, since the lowest states are too close to rank with confidence.", "The V ions lie on a symmetry axis and, by a rough count from the net moment, may have their d level partly filled, and no run started from a Jahn–Teller distortion that alternates from ion to ion. So r²SCAN+rVV10 could have missed a gap that needs such a distortion, or an order of the orbitals or charges.", "Calculated moments can open a gap as narrow as this crystal's in one that is really a metal, as r²SCAN's do in TaSe₂, though a real gap may also be wider."]}, "run_times": {"this_property": ["r²SCAN+U+rVV10 single point, 2 runs (9 atoms, spin-polarised): 14 s (98 k-points) and 28 s (288 k-points) on 4 vCPUs (AMD EPYC).", "r²SCAN+U+rVV10 relaxation, 2 runs (9 atoms, spin-polarised): 13 s (288 k-points, 2 steps) and 16 s (144 k-points, 7 steps) on 16 vCPUs (AMD EPYC).", "r²SCAN+U+rVV10 single point with band energies, 2 runs (9 atoms, 288 k-points, spin-polarised): 14 s (bands at 53 k-points) and 28 s (bands at 122 k-points) on 16 vCPUs (AMD EPYC).", "r²SCAN+U+rVV10 finite-difference Γ-point phonons with their ground state (9 atoms, 200 k-points, spin-polarised): 3.2 min on 16 vCPUs (AMD EPYC).", "r²SCAN+U+rVV10 single point with Berry-phase polarisation (9 atoms, 288 k-points, spin-polarised): 28 s on 4 vCPUs (AMD EPYC).", "r²SCAN+U+rVV10 single point with Berry-phase polarisation, 18 runs (9 atoms, 288 k-points, spin-polarised): 19 to 29 s each on 16 vCPUs (AMD EPYC), summing to 6.8 min.", "HSE06 single point (9 atoms, 98 k-points, spin-polarised): 56 s on 16 vCPUs (AMD EPYC).", "HSE06 DFPT permittivity and Born charges with their ground state (9 atoms, 98 k-points, 128-point k-mesh for the field's response in a reduced basis, 288-point k-mesh for the sum of the electric susceptibility, 16-point k-mesh for the exact exchange in that response, spin-polarised): 39 min on 32 vCPUs (Intel Xeon).", "PBEsol+U single point, 2 runs (9 atoms, spin-polarised): 13 s (98 k-points) and 22 s (288 k-points) on 4 vCPUs (AMD EPYC).", "PBEsol+U relaxation (9 atoms, 144 k-points, spin-polarised, 8 steps): 42 s on 4 vCPUs (AMD EPYC).", "PBEsol+U relaxation (9 atoms, 288 k-points, spin-polarised, 2 steps): 13 s on 16 vCPUs (AMD EPYC).", "PBEsol+U single point with band energies (9 atoms, 288 k-points, bands at 122 k-points, spin-polarised): 18 s on 16 vCPUs (AMD EPYC).", "PBEsol+U single point with band energies (9 atoms, 288 k-points, bands at 51 k-points, spin-polarised): 30 s on 4 vCPUs (AMD EPYC).", "PBEsol+U DFPT Γ-point phonons, permittivity and Born charges with their ground state (9 atoms, 200 k-points, 648-point non-uniform k-mesh for the field's response in a reduced basis, spin-polarised): 8.0 min on 16 vCPUs (AMD EPYC).", "Together these used 26 vCPU-hours."]}}